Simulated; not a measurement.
{"formula": "RbTlZnI4", "space_group": "P2_1/m", "property": "Bader charges", "method": {"name": "r²SCAN+rVV10, with Bader's analysis of the density", "program": "our DFT code", "known_error": "In our tests on over 100 crystals, our DFT code's and VASP's mean charges of an element differed by 0.01 e in the median, and by about 0.3 e at most, in perchlorates, where our DFT code's match a calculation with all the electrons."}, "notes": ["Sites are numbered by element in the order of the structure's list, and are given only where an element's atoms differ by 0.05 e or more.", "A Bader charge is not an oxidation state: in a salt it's usually smaller, and in an alloy it also counts how the atoms share the space.", "Our own script averages the atoms' charges, and gives any maximum of the density on a bond between two like atoms of a non-metal or metalloid to those atoms.", "The values leave out spin–orbit coupling.", "The remaining notes are on the crystal's structure and ground state.", "Without spin–orbit coupling, the gap in r²SCAN+rVV10 of a halide of Tl or Pb is typically about 10% too narrow.", "With spin–orbit coupling a gap in r²SCAN+rVV10 is usually too narrow, so it needn't be nearer the real one than the gap without."], "values": {"mean_charges_e": {"Rb": 0.83, "Tl": 0.65, "Zn": 0.79, "I": -0.57}, "charges_of_unlike_sites_e": {"I1": -0.56, "I2": -0.61, "I3": -0.55}, "mean_basin_volumes_Å3": {"Rb": 29.4, "Tl": 34.4, "Zn": 15.2, "I": 50.6}}, "structure": {"cell": {"a": 7.582, "b": 7.952, "c": 9.891, "beta": 109.3}, "sites": [["Rb", "2e", 0.1985, 0.25, 0.0404], ["Tl", "2e", 0.2736, 0.25, 0.5795], ["Zn", "2e", 0.7895, 0.25, 0.2173], ["I", "2e", 0.574, 0.25, 0.3724], ["I", "2e", 0.6262, 0.25, 0.9386], ["I", "4f", -0.0194, 0.0055, 0.7134]], "relaxed_in": "r²SCAN+rVV10", "starting_structure": "a calculated one from the Alexandria database"}, "ground_state": {"method": "r²SCAN+rVV10", "program": "our DFT code", "energy_above_hull_meV_per_atom": 7, "magnetic_order": "none"}, "run_times": {"this_property": ["Our DFT code, r²SCAN+rVV10 single point with Bader charges (14 atoms, 72 k-points): 22 s on 16 vCPUs (Intel Xeon)."]}}